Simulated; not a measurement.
{"material": "amorphous SiO₂/largely crystalline HfO₂ with an oxide layer of 75% Ge and 25% Pm", "family": "dipole layers between amorphous silica and largely crystalline hafnia", "design": {"dopant": "Ge", "codopant": "Pm", "share": 25}, "added_cations_1e14_per_cm2": {"Ge": 5.44, "Pm": 1.81}, "method": "Learned potentials made this structure. NEP89 quenched the two films, and PET-MAD relaxed them, and then, with every mass set to 25 u, melted the middle of the stack at 5000 K, held it at 3200 K for 4.5 ps, cooled it to 1400 K in 9 ps and then to 100 K, and relaxed it. r²SCAN in our DFT code at 500 eV (PAW, Γ point, dipole correction) then relaxed it for up to 12 steps, towards 0.12 eV/Å. Atoms tagged 0 stayed where the potentials put them, and those tagged 2 moved as one body. The undoped stacks' and crystalline oxides' values were calculated beforehand in our DFT code, with the same PAW files. A threshold shift is the vacuum step of a blank, which is the same stack with a layer of HfO₂, less this stack's. The learned potential is poor for open 4f shells, so it melted La in place of Pm, and only the DFT relaxation tells the two apart. There Pm is trivalent, with its 4f electrons held in the core, so their levels are left out of the gap.", "check_against_measurements": "This method missed its check: for six elements, differences between mean shifts were 0.32 V off, where 0.25 was allowed and predicting no change gives 0.44. That supports a large change's direction, and not its size. The other quantities are unchecked. No measured shift was compared for Ge. No measured shift was compared for Pm.", "limits": "There is no silicon channel, gate metal or fixed charge, and the layer was put at the interface by hand. The potentials have no explicit long-range electrostatics. PET-MAD's energies favour large dipoles more than r²SCAN's do, so it probably exaggerates differences between layers. The slab's free faces can set its gap. The melt's height is fixed by an assumed volume for each oxide, which the added thickness mostly repeats.", "note": "This is one small glass. Its step scatters from glass to glass by 0.6 to 1.2 V, depending on the layer, so only the mean of many is a prediction. A state's shares are as our DFT code divides it among the atoms, and another division would give other shares.", "caution": "Some of these results are doubtful; see the notes after them.", "zero_of_the_shifts": "The blank only adds HfO₂ to HfO₂, which should shift nothing, yet its vacuum step lies 0.26 ± 0.05 V from that of the stack with no layer, for an unknown cause. So the zero of these shifts is unsure by about that much, and those from the blank were mostly more negative than the measured ones. This layer's mean shift is negative from the blank and positive from the stack with no layer, so the calculation doesn't show which way it moves a threshold.", "threshold_shift_of_all_cells_V": {"mean": -0.128, "standard_error": 0.075, "cells": 126, "mean_from_the_stack_with_no_layer": 0.147}, "r2SCAN": {"vacuum_step_hafnia_less_silica_eV": 1.177, "slab_gap_eV": 1.954, "highest_filled_state_shares": {"O": 0.95, "Si": 0.0, "Hf": 0.05, "Ge": 0.0, "Pm": 0.0}, "lowest_empty_state_shares": {"O": 0.52, "Si": 0.47, "Hf": 0.0, "Ge": 0.0, "Pm": 0.0}, "threshold_shift_V": -3.007, "largest_force_left_eV_per_angstrom": 0.052, "dopants": {"Ge": {"effective_coordination_number": 4.15, "oxygen_bond_angstrom": 1.774, "share_of_its_oxygens_on_Si": 0.36, "share_of_its_oxygens_on_Hf": 0.55}, "Pm": {"effective_coordination_number": 6.23, "oxygen_bond_angstrom": 2.41, "share_of_its_oxygens_on_Si": 0.23, "share_of_its_oxygens_on_Hf": 0.69}}, "Si_O_Si_bridges": 42, "oxygens_on_one_Si": 11, "O_O_bonds": 0}, "structure_from_the_learned_potentials": {"cell_angstrom": [10.5, 10.5, 29.0], "elements": "O O Si O O Si O O O O Si Si O Si O O Si Si Si O Si O O O Si Si O O O O Si Si O O O O Si O O O O O Si O Si Si O Si O O O O Si O O O O O O O O Si O Si Si Si O O Si O O O O O Hf O O O O O O Hf Hf Hf Hf O Hf Hf O O O O O O O Hf O Hf O O O O O O Hf O Hf Hf O O Hf O Hf O O O O O Hf Hf Hf O O Hf O O O Hf O O O Hf Hf O O Hf O O O O Hf Hf O O Ge O O O Ge Ge O Ge O O O O O O O O O Pm Ge Pm O Ge O", "tags": "10011100110111100111001010010100011010000001010000110001011001111111010121122121211112211111222221211221122211222122111111112222111221221211222211111111111111111111111", "positions_angstrom": [[10.149, 5.34, 10.342], [4.109, 6.675, 7.342], [1.584, 4.051, 7.865], [9.506, 9.687, 12.117], [7.528, 5.487, 10.83], [0.902, 4.406, 10.742], [2.352, 7.379, 5.589], [8.678, 5.124, 7.482], [4.865, 1.292, 10.348], [8.705, 3.292, 9.531], [1.629, 8.667, 6.309], [8.992, 5.954, 11.345], [5.381, 3.754, 10.803], [1.937, 8.636, 9.5], [6.57, 1.935, 15.338], [1.655, 8.47, 7.935], [7.398, 9.168, 8.398], [2.15, 6.84, 11.839], [8.155, 10.207, 11.366], [3.502, 2.28, 12.306], [3.836, 0.393, 6.167], [2.869, 3.189, 7.397], [8.343, 3.41, 12.196], [0.127, 3.354, 7.701], [4.993, 2.431, 11.661], [7.943, 5.652, 6.118], [7.91, 9.407, 5.298], [0.576, 9.15, 10.156], [6.96, 10.434, 7.478], [2.48, 7.341, 10.298], [5.672, 6.67, 7.762], [6.789, 10.482, 5.857], [5.194, 10.15, 5.617], [3.091, 9.813, 9.816], [6.978, 9.868, 12.415], [5.534, 3.272, 6.523], [10.29, 8.487, 11.424], [0.074, 8.82, 5.821], [6.182, 8.06, 8.457], [6.534, 6.389, 6.43], [7.602, 4.289, 5.246], [2.514, 9.981, 5.915], [3.943, 3.288, 6.168], [10.369, 9.93, 15.333], [9.007, 8.393, 6.024], [6.536, 9.266, 13.869], [3.984, 0.674, 7.772], [2.973, 6.073, 6.336], [8.116, 2.613, 7.149], [3.692, 1.853, 5.413], [0.236, 2.982, 11.212], [1.853, 4.197, 9.458], [9.042, 3.619, 7.996], [3.614, 4.779, 5.513], [7.008, 1.477, 5.213], [5.131, 6.308, 11.171], [8.846, 6.849, 5.471], [1.804, 5.248, 11.82], [9.398, 5.762, 12.866], [8.65, 8.45, 7.622], [5.913, 5.393, 8.73], [4.012, 0.477, 9.33], [8.549, 1.201, 10.95], [9.111, 2.698, 10.989], [2.571, 2.158, 13.692], [6.025, 5.2, 10.365], [9.101, 7.523, 10.93], [6.101, 2.146, 12.786], [7.038, 2.917, 5.983], [7.691, 9.603, 9.911], [1.665, 5.462, 7.087], [1.329, 1.113, 13.63], [0.397, 6.036, 23.781], [7.906, 4.086, 14.706], [2.774, 4.168, 19.501], [8.038, 7.777, 21.772], [5.317, 0.782, 21.967], [1.394, 2.639, 19.821], [8.082, 2.525, 23.727], [0.242, 7.759, 17.402], [0.392, 2.536, 23.786], [0.373, 2.662, 17.92], [9.976, 7.802, 19.372], [9.177, 8.664, 16.286], [3.21, 7.918, 19.627], [0.39, 9.538, 23.787], [6.79, 4.276, 23.354], [5.479, 6.058, 18.398], [9.248, 9.514, 20.156], [4.17, 2.592, 20.008], [5.234, 10.147, 14.255], [8.317, 7.859, 18.144], [8.038, 4.274, 21.769], [8.082, 9.522, 23.732], [5.317, 4.281, 21.964], [1.54, 7.787, 23.358], [0.067, 0.784, 21.97], [1.619, 0.471, 19.839], [2.787, 7.793, 21.771], [3.824, 9.813, 20.109], [2.726, 0.747, 18.291], [8.037, 0.773, 21.774], [5.317, 7.785, 21.966], [5.116, 10.242, 16.936], [4.592, 0.952, 18.907], [0.065, 7.786, 21.971], [4.202, 2.532, 22.253], [6.788, 7.777, 23.357], [4.012, 4.84, 17.996], [2.091, 3.508, 17.572], [1.538, 0.786, 23.361], [8.087, 6.021, 23.727], [9.453, 2.531, 22.256], [4.972, 2.226, 17.197], [5.641, 2.53, 23.781], [2.833, 9.538, 23.732], [5.265, 5.3, 14.045], [9.14, 2.47, 20.157], [8.537, 4.309, 19.556], [6.963, 5.984, 15.246], [6.543, 9.006, 17.791], [7.56, 9.154, 15.091], [1.659, 5.78, 15.93], [8.435, 0.685, 19.316], [2.788, 4.284, 21.768], [2.838, 6.036, 23.722], [2.835, 2.54, 23.73], [9.455, 6.03, 22.255], [9.455, 6.032, 20.148], [7.693, 2.512, 18.157], [5.358, 7.987, 19.042], [9.451, 9.533, 22.258], [6.786, 0.776, 23.358], [6.447, 0.064, 19.229], [5.644, 6.03, 23.778], [4.205, 6.033, 22.25], [1.587, 6.05, 19.066], [0.067, 4.281, 21.97], [4.034, 6.044, 20.135], [1.323, 8.898, 19.676], [1.542, 4.284, 23.356], [4.2, 9.534, 22.257], [5.64, 9.53, 23.785], [2.788, 0.79, 21.775], [4.944, 6.553, 12.892], [6.258, 4.606, 16.637], [3.14, 7.617, 17.627], [0.895, 7.739, 12.339], [1.676, 6.694, 17.399], [7.62, 2.662, 13.673], [0.016, 2.342, 15.885], [6.604, 2.898, 16.898], [8.792, 6.708, 15.494], [8.27, 10.197, 17.442], [2.03, 3.605, 14.131], [10.452, 0.776, 18.637], [6.132, 7.135, 16.675], [9.754, 4.273, 17.958], [3.311, 7.153, 12.924], [6.168, 7.633, 13.631], [3.656, 1.764, 14.918], [3.549, 4.173, 15.886], [10.38, 1.04, 14.714], [10.316, 4.818, 14.719], [8.852, 1.393, 13.864], [5.06, 0.844, 15.559], [6.772, 5.019, 19.319]]}, "structure_after_r2SCAN": {"cell_angstrom": [10.5, 10.5, 29.0], "elements": "O O Si O O Si O O O O Si Si O Si O O Si Si Si O Si O O O Si Si O O O O Si Si O O O O Si O O O O O Si O Si Si O Si O O O O Si O O O O O O O O Si O Si Si Si O O Si O O O O O Hf O O O O O O Hf Hf Hf Hf O Hf Hf O O O O O O O Hf O Hf O O O O O O Hf O Hf Hf O O Hf O Hf O O O O O Hf Hf Hf O O Hf O O O Hf O O O Hf Hf O O Hf O O O O Hf Hf O O Ge O O O Ge Ge O Ge O O O O O O O O O Pm Ge Pm O Ge O", "tags": "10011100110111100111001010010100011010000001010000110001011001111111010121122121211112211111222221211221122211222122111111112222111221221211222211111111111111111111111", "positions_angstrom": [[10.084, 5.416, 10.24], [4.109, 6.675, 7.342], [1.584, 4.051, 7.865], [9.369, 9.727, 12.132], [7.433, 5.559, 10.859], [0.82, 4.485, 10.716], [2.352, 7.379, 5.589], [8.678, 5.124, 7.482], [4.723, 1.396, 10.312], [8.645, 3.355, 9.505], [1.629, 8.667, 6.309], [8.939, 5.959, 11.319], [5.222, 3.878, 10.744], [1.799, 8.713, 9.506], [6.394, 2.034, 15.104], [1.655, 8.47, 7.935], [7.398, 9.168, 8.398], [2.012, 6.932, 11.817], [8.082, 10.303, 11.326], [3.258, 2.49, 12.119], [3.836, 0.393, 6.167], [2.869, 3.189, 7.397], [8.114, 3.434, 12.062], [0.127, 3.354, 7.701], [4.792, 2.568, 11.582], [7.943, 5.652, 6.118], [7.91, 9.407, 5.298], [0.4, 9.187, 10.106], [6.96, 10.434, 7.478], [2.355, 7.429, 10.282], [5.672, 6.67, 7.762], [6.789, 10.482, 5.857], [5.194, 10.15, 5.617], [2.892, 9.942, 9.806], [6.815, 10.043, 12.273], [5.534, 3.272, 6.523], [10.149, 8.543, 11.417], [0.074, 8.82, 5.821], [6.182, 8.06, 8.457], [6.534, 6.389, 6.43], [7.602, 4.289, 5.246], [2.514, 9.981, 5.915], [3.943, 3.288, 6.168], [10.22, 10.083, 15.09], [9.007, 8.393, 6.024], [6.289, 9.434, 13.694], [3.984, 0.674, 7.772], [2.973, 6.073, 6.336], [8.116, 2.613, 7.149], [3.692, 1.853, 5.413], [0.136, 3.075, 11.195], [1.806, 4.204, 9.456], [9.042, 3.619, 7.996], [3.614, 4.779, 5.513], [7.008, 1.477, 5.213], [5.027, 6.453, 11.012], [8.846, 6.849, 5.471], [1.74, 5.343, 11.749], [9.43, 5.64, 12.782], [8.65, 8.45, 7.622], [5.913, 5.393, 8.73], [3.884, 0.543, 9.332], [8.59, 1.224, 10.816], [9.027, 2.75, 10.963], [2.309, 2.351, 13.492], [5.948, 5.277, 10.357], [8.986, 7.543, 10.96], [5.886, 2.246, 12.683], [7.038, 2.917, 5.983], [7.686, 9.626, 9.886], [1.665, 5.462, 7.087], [1.114, 1.266, 13.402], [0.184, 6.336, 23.385], [7.717, 4.17, 14.609], [2.542, 4.455, 19.149], [7.824, 8.077, 21.376], [5.104, 1.082, 21.571], [1.188, 2.922, 19.49], [7.869, 2.825, 23.331], [0.07, 7.992, 17.062], [0.179, 2.836, 23.39], [0.1, 2.933, 17.69], [9.821, 8.076, 19.041], [8.986, 8.841, 16.009], [3.029, 8.213, 19.257], [0.177, 9.838, 23.391], [6.577, 4.576, 22.958], [5.219, 6.314, 18.055], [9.062, 9.79, 19.781], [3.969, 2.904, 19.631], [4.961, 10.298, 14.01], [8.142, 8.1, 17.815], [7.825, 4.574, 21.373], [7.869, 9.822, 23.337], [5.104, 4.582, 21.568], [1.326, 8.087, 22.962], [-0.146, 1.084, 21.574], [1.42, 0.736, 19.482], [2.574, 8.093, 21.375], [3.635, 10.098, 19.736], [2.54, 1.057, 17.958], [7.824, 1.073, 21.378], [5.104, 8.085, 21.57], [4.87, 10.461, 16.674], [4.404, 1.23, 18.599], [-0.148, 8.086, 21.575], [3.989, 2.832, 21.857], [6.575, 8.077, 22.961], [3.719, 5.14, 17.619], [1.793, 3.771, 17.216], [1.324, 1.086, 22.965], [7.874, 6.321, 23.331], [9.24, 2.831, 21.86], [4.75, 2.476, 16.858], [5.428, 2.83, 23.385], [2.62, 9.838, 23.336], [5.112, 5.399, 13.817], [9.015, 2.799, 19.71], [8.313, 4.622, 19.154], [6.781, 6.159, 15.011], [6.365, 9.262, 17.479], [7.277, 9.352, 14.94], [1.52, 6.009, 15.598], [8.232, 0.955, 18.97], [2.575, 4.584, 21.372], [2.625, 6.337, 23.326], [2.622, 2.84, 23.334], [9.242, 6.33, 21.859], [9.257, 6.3, 19.756], [7.485, 2.772, 17.823], [5.162, 8.247, 18.701], [9.238, 9.833, 21.863], [6.573, 1.077, 22.962], [6.258, 0.329, 18.886], [5.431, 6.33, 23.382], [3.992, 6.333, 21.854], [1.376, 6.34, 18.719], [-0.146, 4.581, 21.574], [3.821, 6.319, 19.748], [1.147, 9.175, 19.294], [1.329, 4.584, 22.96], [3.987, 9.834, 21.861], [5.427, 9.83, 23.389], [2.575, 1.091, 21.379], [4.797, 6.692, 12.722], [5.949, 4.817, 16.336], [2.964, 7.9, 17.257], [0.767, 7.826, 12.322], [1.52, 6.956, 17.041], [7.421, 2.742, 13.572], [-0.242, 2.534, 15.634], [6.395, 3.136, 16.564], [8.613, 6.871, 15.217], [8.1, 10.438, 17.141], [1.737, 3.766, 13.971], [10.265, 1.023, 18.289], [5.945, 7.347, 16.362], [9.486, 4.588, 17.465], [3.192, 7.309, 12.843], [6.004, 7.795, 13.419], [3.434, 1.984, 14.677], [3.309, 4.31, 15.627], [10.187, 1.192, 14.507], [10.099, 4.909, 14.84], [8.651, 1.463, 13.661], [4.816, 1.035, 15.296], [6.534, 5.278, 18.946]]}, "notes_on_the_results": {"known_limit": "Where our DFT code holds a lanthanide's 4f shell in the core, it uses pslibrary's PAW files with an added f projector. That projector was set by agreement with VASP, so a repeat in VASP isn't wholly independent. "}, "run_times": ["melt and quench of 2 cells with the learned potential PET-MAD, 64 runs (167 atoms): 2,065 to 4,726 s each on 4 vCPUs (AMD EPYC, Intel Xeon).", "r²SCAN relaxation in our DFT code, 127 runs (167 atoms): 105 to 1,175 s each on 16 vCPUs (AMD EPYC, Intel Xeon).", "HSE06 single point in our DFT code, 4 runs (167 atoms): 451 to 855 s each on 16 vCPUs (AMD EPYC)."]}